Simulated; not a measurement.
{"formula": "AuVS2", "space_group": "P6_3/mmc", "property": "phonon spectrum", "method": {"name": "harmonic phonons by finite displacements in r²SCAN", "program": "The DFT code for the forces and phonopy 4.13 for the interpolation, with our own scripts for the force constants and sums", "known_error": "In our tests of r²SCAN on magnetic insulators, mostly with a U, the highest optical frequency at Γ, without any longitudinal shift, was typically 1% from the measured one and at worst 35% (17 crystals), and the entropy, which lacks the spins' part, up to 22% too low (4)."}, "notes": ["The force constants are from frozen waves at 14 distinct wavevectors, on a superlattice that is at least 12 Å across. The softest waves were calculated again with more k-points.", "Its magnetic state has less symmetry than its space group, as has any distortion that comes with it, which can split modes, and where it makes two kinds of one named point, the softer is listed.", "The sums over the modes are given whether or not the crystal survives to each temperature, and leave out anharmonicity, thermal expansion and the spins' part.", "An instability between the calculated wavevectors could be missed, as could a weak one to a uniform strain.", "The Debye temperature is that of a Debye spectrum with the same mean frequency, and can lie far from the usual one, which rests on the sound waves.", "The dispersion's lines are in the reciprocal axes of the conventional cell, and run from Γ up to the wave that doubles the primitive cell. A point with * is interpolated, which is least sure for the lowest branches, and can make a real mode imaginary. The moments make some equivalent directions unlike. Each line is only one of those, and its indices don't say which. Without the LO–TO splitting, its longitudinal modes may be too low at ζ = 0, and any interpolated point is less sure.", "The values leave out spin–orbit coupling.", "The remaining notes are on the crystal's structure and ground state.", "r²SCAN can choose the wrong magnetic order, or give one to a crystal that really has none."], "caution": "Some of these results are doubtful; see the notes after them.", "values": {"has_imaginary_modes": false, "highest_frequency_cm-1": 496, "optical_frequencies_at_gamma_cm-1": [48, 48, 54, 54, 95, 95, 118, 201, 225, 257, 265, 269, 278, 404, 404, 408, 408, 446, 450, 494, 496], "frequencies_at_zone_boundary_cm-1": {"A": [23, 23, 23, 23, 78, 78, 81, 81, 81, 81, 216, 216, 263, 263, 271, 271, 404, 404, 408, 408, 448, 448, 496, 496], "M": [50, 52, 54, 55, 103, 103, 168, 179, 237, 240, 241, 254, 289, 302, 346, 362, 366, 371, 376, 383, 403, 405, 456, 461], "L": [51, 51, 55, 55, 103, 103, 173, 173, 238, 238, 247, 247, 296, 296, 352, 352, 370, 370, 380, 380, 404, 404, 460, 460]}, "dispersion_cm-1": {"(ζ, 0, 0)": {"ζ = 0": [0, 0, 0, 48, 48, 54, 54, 95, 95, 118, 201, 225, 257, 265, 269, 278, 404, 404, 408, 408, 446, 450, 494, 496], "ζ = 1/8*": [32, 33, 44, 51, 54, 78, 96, 109, 124, 124, 198, 215, 267, 280, 285, 293, 393, 394, 404, 406, 452, 455, 481, 484], "ζ = 1/4": [46, 48, 52, 53, 69, 110, 124, 141, 181, 188, 209, 217, 279, 292, 323, 330, 367, 371, 394, 400, 450, 453, 458, 461], "ζ = 3/8*": [50, 52, 53, 54, 94, 107, 157, 169, 229, 232, 234, 241, 288, 301, 339, 351, 351, 358, 384, 391, 416, 419, 457, 461], "ζ = 1/2": [51, 53, 54, 55, 102, 105, 167, 178, 241, 246, 250, 257, 292, 305, 327, 345, 361, 366, 380, 387, 402, 404, 455, 460]}, "(ζ, ζ, 0)": {"ζ = 0": [0, 0, 0, 48, 48, 54, 54, 95, 95, 118, 201, 225, 257, 265, 269, 278, 404, 404, 408, 408, 446, 450, 494, 496], "ζ = 1/6*": [48, 49, 51, 53, 78, 107, 146, 160, 189, 192, 214, 216, 287, 298, 334, 342, 358, 365, 393, 397, 438, 442, 459, 462], "ζ = 1/4": [49, 50, 52, 53, 101, 102, 193, 201, 222, 225, 233, 237, 314, 322, 327, 336, 356, 363, 390, 393, 399, 401, 457, 460], "ζ = 1/3*": [50, 50, 51, 52, 99, 107, 218, 221, 223, 229, 242, 242, 313, 313, 336, 337, 364, 365, 379, 381, 392, 393, 455, 458], "ζ = 1/2": [51, 53, 54, 55, 102, 105, 167, 178, 241, 246, 250, 257, 292, 305, 327, 345, 361, 366, 380, 387, 402, 404, 455, 460]}, "(0, 0, ζ)": {"ζ = 0": [0, 0, 0, 48, 48, 54, 54, 95, 95, 118, 201, 225, 257, 265, 269, 278, 404, 404, 408, 408, 446, 450, 494, 496], "ζ = 1/8*": [6, 6, 21, 43, 43, 59, 59, 94, 94, 115, 203, 225, 257, 265, 268, 277, 404, 404, 408, 408, 446, 450, 494, 496], "ζ = 1/4*": [11, 11, 36, 36, 41, 67, 67, 91, 91, 106, 206, 223, 259, 267, 267, 276, 404, 404, 408, 408, 447, 449, 494, 496], "ζ = 3/8*": [17, 17, 30, 30, 60, 74, 74, 87, 87, 93, 211, 220, 261, 265, 269, 274, 404, 404, 408, 408, 447, 449, 495, 496], "ζ = 1/2": [23, 23, 23, 23, 78, 78, 81, 81, 81, 81, 216, 216, 263, 263, 271, 271, 404, 404, 408, 408, 448, 448, 496, 496]}}, "density_of_states": {"bin_width_cm-1": 25, "percent_of_modes": [0, 7, 11, 3, 6, 2, 3, 3, 6, 8, 1, 4, 5, 6, 7, 10, 4, 2, 9, 1]}, "mean_frequency_cm-1": 255, "mean_frequency_by_element_cm-1": {"Au": 77, "V": 284, "S": 329}, "debye_temperature_of_the_mean_frequency_K": 489, "widest_gap_cm-1": 0, "zero_point_energy_meV_per_atom": 47.4, "vibrational_free_energy_meV_per_atom": {"50 K": 47, "100 K": 43, "200 K": 28, "298 K": 4, "600 K": -110, "1000 K": -318}, "vibrational_entropy_J_per_K_mol_atoms": {"50 K": 3.9, "100 K": 9.4, "200 K": 19.5, "298 K": 27.5, "600 K": 43.6, "1000 K": 56.0}, "isochoric_heat_capacity_J_per_K_mol_atoms": {"50 K": 5.6, "100 K": 10.9, "200 K": 18.4, "298 K": 21.4, "600 K": 24.0, "1000 K": 24.6}, "isochoric_specific_heat_at_298_K_J_per_g_K": 0.275, "mean_on_site_force_constant_N_per_m": {"Au": 107, "V": 278, "S": 223}, "rms_displacement_along_one_axis_at_298_K_Å": {"Au": 0.105, "V": 0.066, "S": 0.071}, "rms_displacement_along_one_axis_at_0_K_Å": {"Au": 0.038, "V": 0.038, "S": 0.044}, "rms_displacement_by_axis_at_298_K_Å": {"Au": {"c": 0.064, "perpendicular to c": 0.121}, "V": {"c": 0.059, "perpendicular to c": 0.069}, "S": {"c": 0.062, "perpendicular to c": 0.075}}}, "structure": {"cell": {"a": 3.252, "c": 14.995}, "sites": [["Au", "2a", 0, 0, 0], ["V", "2c", "1/3", "2/3", 0.25], ["S", "4e", 0, 0, 0.1552]], "relaxed_in": "r²SCAN", "starting_structure": "a calculated one from the Alexandria database"}, "ground_state": {"method": "r²SCAN", "program": "dft", "energy_above_hull_meV_per_atom": 0, "magnetic_order": "antiferromagnetic"}, "notes_on_the_results": {"notes": ["With so small a gap the electrons are smeared by 0.15 eV, as a metal's are, which can put some of them across it.", "The band gap in r²SCAN is too small for Born charges, so the LO–TO splitting is left out near Γ, and the top of each band of modes may be too low. So may the highest frequency, and any gap between the bands may be too wide or not be real.", "The zone's boundary is listed only where a wave doubles the cell. The softest mode there has 57% of its kinetic energy on Au, 24% on S and 19% on V, and moves the atoms mostly perpendicular to c.", "The spectrum has no gap wider than 6 cm⁻¹.", "The forces are those of its calculated antiferromagnetic order at 0 K.", "The remaining notes are on the crystal's structure and ground state.", "In its magnetic order, a distortion strains the crystal by up to 0.4% and shifts atoms by up to 0.02 Å, which is averaged out in the structure that is given.", "Calculated moments can open a gap as narrow as this crystal's in one that is really a metal, as r²SCAN's do in TaSe₂, though a real gap may also be wider."]}, "run_times": {"this_property": ["r²SCAN single point, 78 runs (spin-polarised): from 24 s (16 atoms, 384 k-points) to 13 min (64 atoms, 96 k-points) on 16 vCPUs, summing to 5.7 h.", "r²SCAN single point, 7 runs (spin-polarised): from 2.9 min (64 atoms, 96 k-points) to 5.1 min (32 atoms, 480 k-points) on 32 vCPUs (AMD EPYC), summing to 26 min.", "phonopy, phonon spectrum and thermal properties from given force constants (8 atoms): 2 s on 4 vCPUs (AMD EPYC).", "phonopy, phonon density of states from given force constants (8 atoms): 1 s on 4 vCPUs (AMD EPYC).", "phonopy, phonon dispersion from given force constants (8 atoms): 2 s on 4 vCPUs (AMD EPYC).", "Together these used 105 vCPU-hours."]}}